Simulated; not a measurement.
{"formula": "FeZrTaO6", "space_group": "P4_2nm", "property": "orbital make-up of the electronic states", "method": {"name": "r²SCAN+U (U = 2.5 eV on Fe), with Löwdin's projections of the states", "program": "our DFT code", "known_error": "In our tests on eleven compounds of Cr to Ni, VASP's U, which acts on other orbitals than our DFT code's, gave the d states 1 to 9 points more of the valence edge, in one made the lowest empty state another band's, and moved the d states' centre up by up to 0.4 eV and the anion's p down by up to 0.6 in the five where those were compared, while another choice of orbitals often changes a share by 10 to 60% of itself."}, "notes": ["Our DFT code projects the states on free atoms' orbitals, made orthogonal by Löwdin's method, and our own script averages over energy, so counts and shares are approximate.", "A shell's centre is the mean energy of the middle 80% of its filled states, over all its element's atoms, and its marks are the means around their 10% and 90% points. Its count includes its share of the bonds, so a formally empty shell has one too.", "What a shell has below the lowest energy that is counted, as in the 2s bands of N, O and F, is left out, so its count can be short.", "Energies are from the valence-band top, and states are counted down to −12 eV. A shell may have gaps between its marks, so its centre is a mean and needn't be a level. Weight in a distant band can pull a mark far out, and the centre too.", "The U lowers the filled states of the shell that it acts on and raises the empty ones, so these figures depend on its size.", "The shares of the highest filled and the lowest empty state are means over any states that are degenerate with them. Those within 0.3 eV can differ, since a flatter band nearby can outweigh that state.", "The rest of the states lies in shells that aren't named, such as most elements' outer s, or in no orbital, as between the atoms. Most metals' empty p shells aren't projected on, so their neighbours' counts and shares take in part of that weight.", "These states are calculated without spin–orbit coupling, which would split Ta 5d.", "The remaining notes are on the crystal's structure and ground state.", "In our tests on oxides, the gap in r²SCAN with a U missed measured ones by 0.5 eV on average, and was about as often too wide as too narrow.", "r²SCAN+U can choose the wrong magnetic order, or give one to a crystal that really has none."], "structure": {"cell": {"a": 4.749, "c": 9.354}, "sites": [["Fe", "2a", 0, 0, 0], ["Zr", "2a", 0, 0, 0.3316], ["Ta", "2a", 0, 0, 0.666], ["O", "4c", 0.1894, 0.1894, 0.8307], ["O", "4c", 0.1964, 0.1964, 0.5092], ["O", "4c", 0.2026, 0.2026, 0.1631]], "relaxed_in": "r²SCAN+U (U = 2.5 eV on Fe)", "starting_structure": "a calculated one from the Alexandria database"}, "values": {"filled_shells": {"Fe 3d": {"electrons_per_atom": 5.6, "centre_eV": -5.85, "lower_mark_eV": -6.8, "upper_mark_eV": -2.0}, "Zr 4d": {"electrons_per_atom": 1.7, "centre_eV": -3.47, "lower_mark_eV": -5.3, "upper_mark_eV": -1.4}, "Ta 5d": {"electrons_per_atom": 2.3, "centre_eV": -3.91, "lower_mark_eV": -5.4, "upper_mark_eV": -1.9}, "O 2p": {"electrons_per_atom": 5.0, "centre_eV": -2.55, "lower_mark_eV": -4.9, "upper_mark_eV": -0.7}}, "shares_within_0.3_eV_of_the_valence_band_top_percent": {"O 2p": 91, "Fe 3d": 6, "Zr 4d": 1, "the rest": 2}, "shares_within_0.3_eV_of_the_conduction_band_bottom_percent": {"Fe 3d": 87, "O 2p": 6, "Ta 5d": 3, "Zr 4d": 2, "the rest": 1}, "shares_of_the_highest_filled_state_percent": {"O 2p": 99}, "shares_of_the_lowest_empty_state_percent": {"Fe 3d": 88, "Ta 5d": 6, "O 2p": 3, "Zr 4d": 3, "the rest": 1}}, "ground_state": {"method": "r²SCAN+U", "program": "our DFT code", "energy_above_hull_meV_per_atom": 41, "magnetic_order": "antiferromagnetic"}, "run_times": {"this_property": ["Our DFT code, r²SCAN+U single point with density of states (36 atoms, 54 k-points, 432-point k-mesh for the density of states, spin-polarised): 7.0 min on 16 vCPUs (AMD EPYC)."]}}